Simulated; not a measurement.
{"formula": "Pd8PtCu2", "space_group": "C2/m", "property": "relaxed structure and formation energy", "method": {"name": "r²SCAN", "program": "dft", "known_error": "On alloys and other crystals with few anions or none in our tests, it missed measured formation enthalpies by 0.05 eV per atom and volumes by 1.5% on average. Its competing phases and elements may have used any of our builds. Put on one zero, their energies agreed within 0.13 meV per atom in nine of ten, but about one magnetic run in fifty ended in another state."}, "notes": ["A learned potential took the relaxation's first steps, and DFT finished it. No distortion of lower symmetry was looked for, except any that an order of spins or orbitals brings, so the crystal may be unstable against one.", "The values with spin–orbit coupling rest on a further run, with no atom moved and the spins started along c. All the others leave it out.", "The hull is built from a list of measured and predicted phases of these elements, in the same method. Most of those were relaxed by a learned potential and then loosely by DFT, which in a few left the potential's cell as it was.", "In our tests the cohesive energies of 22 transition metals missed by 0.4 eV per atom on average, and a compound carries its elements' errors in proportion.", "The states at the Fermi level are averaged over about 0.1 eV.", "A label such as Pd1 counts that element's sites, in the structure's order.", "The formation energy is relative to fcc Pd (ferromagnetic in r²SCAN, unlike the real metal; the moments lower that metal by about 10 meV per Pd atom), fcc Pt and fcc Cu.", "Our list of phases has no other structure of this formula, so none was compared."], "caution": "Some of these results are doubtful; see the notes after them.", "values": {"formation_energy_eV_per_atom": -0.05, "energy_above_hull_meV_per_atom": 10, "cohesive_energy_eV_per_atom": 4.26, "band_gap_eV": 0.0, "states_at_fermi_level_per_eV_per_atom": 1.24, "unenhanced_sommerfeld_coefficient_mJ_per_K2_per_mol_of_atoms": 2.93, "density_g_per_cm3": 12.3, "volume_Å3_per_atom": 14.4, "magnetic_order": "ferromagnetic", "kind_of_order_is_decided_in_this_method": false, "net_moment_μB_per_formula_unit": 1.5, "formation_energy_with_spin_orbit_eV_per_atom": -0.051, "band_gap_with_spin_orbit_eV": 0.0, "dimensions_of_bonding": 3, "is_polar": false, "nearest_neighbours_Å": {"Pd–Cu": 2.69, "Pd–Pt": 2.69, "Pd–Pd": 2.7}, "neighbours": {"Pd1": "1 Pt at 2.70 Å, 9 Pd at 2.70 to 2.79 Å and 2 Cu at 2.71 Å [cuboctahedron]", "Pd2": "3 Cu (2 at 2.71 and 1 at 2.73 Å), 8 Pd at 2.72 to 2.78 Å and 1 Pt at 2.73 Å [cuboctahedron]", "Pd3": "9 Pd at 2.70 to 2.79 Å and 3 Cu (1 at 2.71 and 2 at 2.72 Å) [cuboctahedron]", "Pd4": "2 Pt at 2.69 Å, 2 Cu at 2.69 and 2.72 Å and 8 Pd (4 at 2.73, 3 at 2.79 and 1 at 2.81 Å) [cuboctahedron]", "Pt": "8 Pd (4 at 2.69, 2 at 2.70 and 2 at 2.73 Å) and 4 Cu at 2.74 Å [cuboctahedron]", "Cu": "10 Pd at 2.69 to 2.73 Å and 2 Pt at 2.74 Å [cuboctahedron]"}, "shortest_distances_of_other_pairs_Å": {"Pt–Pt": 3.86, "Cu–Cu": 3.86}, "lowest_mixture_of_other_formulas": [{"formula": "Pd6PtCu", "space_group": "Fm-3m", "share_of_atoms": 0.727, "formation_energy_eV_per_atom": -0.051, "structure_is_from": "OQMD"}, {"formula": "PdCu", "space_group": "Pm-3m", "share_of_atoms": 0.182, "formation_energy_eV_per_atom": -0.124, "structure_is_from": "the Materials Project"}, {"formula": "Pd", "share_of_atoms": 0.091}], "energy_above_that_mixture_meV_per_atom": 10}, "structure": {"cell": {"a": 13.961, "b": 3.856, "c": 6.098, "beta": 105.21}, "sites": [["Pd", "4i", 0.0911, 0, 0.4486], ["Pd", "4i", 0.1821, 0, 0.9124], ["Pd", "4i", 0.2719, 0, 0.3658], ["Pd", "4i", 0.4553, 0, 0.2647], ["Pt", "2a", 0, 0, 0], ["Cu", "4i", 0.3625, 0, 0.8177]], "relaxed_in": "r²SCAN", "before_relaxation": {"source": "a calculated one from the Alexandria database", "space_group": "C2/m", "cell": {"a": 14.116, "b": 3.901, "c": 6.169, "beta": 105.26}, "sites": [["Pd", "4i", 0.0909, 0, 0.4487], ["Pd", "4i", 0.182, 0, 0.9117], ["Pd", "4i", 0.2718, 0, 0.3656], ["Pd", "4i", 0.4553, 0, 0.2646], ["Pt", "2a", 0, 0, 0], ["Cu", "4i", 0.3626, 0, 0.8177]]}}, "notes_on_the_results": {"notes": ["The relaxed crystal is itself among the listed phases, one from Alexandria.", "The magnetic order is undecided, since the lowest states are too close to rank with confidence. DFT often gives a metal weak moments that the real one lacks, so this one's may not be real.", "Its states at the Fermi level have no value with spin–orbit coupling, since the ground state and the further runs with it and without it don't all have the same net moment, which may or may not be the coupling's doing.", "Spin–orbit coupling takes its largest spin moment from 0.12 to 0.04 μB."]}, "run_times": {"relaxation_and_ground_state": ["The learned potential PET-MAD, first guess at the structure, which DFT may not use (11 atoms): 9 s on 4 vCPUs (Intel Xeon).", "r²SCAN single point, 2 runs (11 atoms): 22 s (225 k-points, light settings) and 26 s (72 k-points, spin-polarised) on 4 vCPUs (AMD EPYC).", "r²SCAN single point, 8 runs (11 atoms): from 12 s to 29 s (both of those: 225 k-points, spin-polarised, light settings) on 16 vCPUs (AMD EPYC), summing to 2.4 min.", "r²SCAN relaxation, 3 runs (11 atoms): from 23 s (600 k-points, 4 steps) to 51 s (600 k-points, spin-polarised, 4 steps) on 16 vCPUs (AMD EPYC), summing to 1.8 min.", "r²SCAN single point with band energies (11 atoms, 600 k-points, bands at 404 k-points, spin-polarised): 59 s on 16 vCPUs (AMD EPYC).", "r²SCAN single point with density of states (11 atoms, 135 k-points, 1,080-point k-mesh for the density of states, spin-polarised): 21 s on 16 vCPUs (AMD EPYC).", "r²SCAN+SOC single point with density of states (11 atoms, 135 k-points, 1,080-point k-mesh for the density of states): 1.7 min on 16 vCPUs (AMD EPYC).", "Together these used 2.0 vCPU-hours."]}}